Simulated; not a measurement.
{"formula": "Y7IrS5", "space_group": "Cmc2_1", "property": "magnetic moments under pressure", "method": {"name": "r²SCAN, from cells of slightly less and more volume with the shape and atoms relaxed, at 0 K", "program": "dft", "known_error": "In our tests of r²SCAN on three strongly magnetic metals, the net moment's fall with pressure was within 12% of the measured one in two of them, but three times too small in YFe₂, and in 29 crystals whose d ln m/d ln V was 1 or more, another meta-GGA found no magnetic order in half, and typically differed by a factor of two in the rest."}, "notes": ["The values leave out spin–orbit coupling."], "caution": "Some of these results are doubtful; see the notes after them.", "values": {"log_moment_slope_with_log_volume": null, "hydrostatic_bulk_modulus_GPa": 85.2}, "structure": {"cell": {"a": 3.858, "b": 12.922, "c": 23.509}, "sites": [["Y", "4a", 0, 0.041, 0], ["Y", "4a", 0, 0.1293, 0.2827], ["Y", "4a", 0, 0.1469, 0.7115], ["Y", "4a", 0, 0.2985, 0.0696], ["Y", "4a", 0, 0.3126, 0.9286], ["Y", "4a", 0, 0.3965, 0.3664], ["Y", "4a", 0, 0.4194, 0.6412], ["Ir", "4a", 0, 0.3054, 0.4881], ["S", "4a", 0, 0.043, 0.3887], ["S", "4a", 0, 0.0573, 0.6071], ["S", "4a", 0, 0.2165, 0.177], ["S", "4a", 0, 0.2335, 0.8194], ["S", "4a", 0, 0.4887, 0.2509]], "relaxed_in": "r²SCAN", "starting_structure": "a calculated one from the Alexandria database"}, "ground_state": {"method": "r²SCAN", "program": "dft", "energy_above_hull_meV_per_atom": 2, "magnetic_order": "ferromagnetic", "kind_of_order_is_decided_in_this_method": false}, "notes_on_the_results": {"notes": ["With 2% less and more volume (steps of 0.02 in ln V), and the shape and atoms relaxed, in the same magnetic order, the pressure changes by +1.79 and −1.62 GPa, which is a bulk modulus of 85.2 GPa. Each 1% of volume changes a by 0.31%, b by 0.34% and c by 0.35%.", "The moments are too weak for a slope, at 0.047 μB per atom. From the squeezed cell to the stretched one, the integral of the spin density's size is 0.045, 0.047 and 0.049 μB per atom.", "Its elastic constants didn't settle whether the structure is mechanically stable, and these results are for it with its symmetry kept.", "The remaining notes are on the crystal's structure and ground state.", "The magnetic order is undecided, since a rougher run with opposed spins, which are slight within the atomic spheres, ended near or below parallel spins and wasn't followed up. DFT often gives a metal weak moments that the real one lacks, so this one's may not be real."]}, "run_times": {"this_property": ["r²SCAN relaxation in a fixed cell, 6 runs (26 atoms, 216 k-points, spin-polarised): from 6.3 min (3 steps) to 12 min (5 steps) on 16 vCPUs (Intel Xeon), summing to 53 min."]}}